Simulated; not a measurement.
{"formula": "Hf2Rh4Pt2B", "space_group": "I4/mmm", "property": "Bader charges", "method": {"name": "r²SCAN, with Bader's analysis of the density", "program": "our DFT code", "known_error": "In our tests on over 100 crystals, our DFT code's and VASP's mean charges of an element differed by 0.01 e in the median, and by about 0.3 e at most, in perchlorates, where our DFT code's match a calculation with all the electrons."}, "notes": ["A Bader charge is not an oxidation state: in a salt it's usually smaller, and in an alloy it also counts how the atoms share the space.", "Our own script averages the atoms' charges, and gives any maximum of the density on a bond between two like atoms of a non-metal or metalloid to those atoms.", "Electrons between the atoms, as in an electride, count as an atom's unless the density has a maximum there.", "The values leave out spin–orbit coupling."], "values": {"mean_charges_e": {"Hf": 1.9, "Rh": -0.55, "Pt": -0.96, "B": 0.31}, "mean_basin_volumes_Å3": {"Hf": 12.2, "Rh": 16.1, "Pt": 18.4, "B": 5.3}}, "structure": {"cell": {"a": 5.725, "c": 7.969}, "sites": [["Hf", "4d", 0, 0.5, 0.25], ["Rh", "8h", 0.2547, 0.2547, 0], ["Pt", "4e", 0, 0, 0.2598], ["B", "2a", 0, 0, 0]], "relaxed_in": "r²SCAN", "starting_structure": "a calculated one from the Alexandria database"}, "ground_state": {"method": "r²SCAN", "program": "our DFT code", "energy_above_hull_meV_per_atom": 0, "magnetic_order": "none"}, "run_times": {"this_property": ["Our DFT code, r²SCAN single point with Bader charges (9 atoms, 9×9×9 k-mesh): 40 s on 4 vCPUs (AMD EPYC)."]}}